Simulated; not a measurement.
{"title": "HF breaking the last Ti–O back bond of (*O)TiF₃, with H₂O as the proton's relay, on α-cristobalite SiO₂(101) with 4.9 single silanols per nm² (after 2 HF)", "sort": "cleavage of the last back bond", "process": "chemical etching, by neutral molecules or atoms in a vacuum, with no ions, light or solvent", "equation": "(*O)TiF₃ + HF(g) + H₂O(g) → *OH + H₂O(g) + TiF₄(g)", "notation": "A star marks an atom that is bound to the rest of the solid, a dot a dangling bond, and (g) one molecule or atom in the gas.", "surface": "α-cristobalite SiO₂(101) with 4.9 single silanols per nm². Ti took the place of the reacting Si atom. On the reacting Ti atom, F took the place of OH. The surface had already been through (*O)₃TiF + HF(g) → (*O)₂TiF₂···*OH. Then came (*O)₂TiF₂ + HF(g) → (*O)TiF₃ + *OH. Each earlier step gave the lowest such product that a search found, whatever its barrier. The reacting atom also has a dative bond to *OH, which the step's equation leaves out. The reacting atom also has a dative bond to *OH, which the step's equation leaves out.", "molecules": ["HF, hydrogen fluoride", "H₂O, water"], "series": [{"series": "A molecule breaks one of a surface atom's bonds (the etchant: HF; the surface: α-cristobalite SiO₂(101) with 4.9 single silanols per nm²; the site: 1; the bond: to *O (a back bond); the atom's end groups: F₃; the atom's bonds to the solid: 1; the earlier steps: 2 × HF; the reacting element: Ti)", "what_changes": "the proton's relay", "here": "H₂O"}, {"series": "A molecule breaks one of a surface atom's bonds (the etchant: HF; the proton's relay: H₂O; the surface: α-cristobalite SiO₂(101) with 4.9 single silanols per nm²; the site: 1; the bond: to *O (a back bond); the atom's end groups: F₃; the atom's bonds to the solid: 1; the earlier steps: 2 × HF)", "what_changes": "the reacting element", "here": "Ti"}, {"series": "A molecule breaks one of a surface atom's bonds (the etchant: HF; the proton's relay: H₂O; the surface: α-cristobalite SiO₂(101) with 4.9 single silanols per nm²; the site: 1; the atom's end groups at first: F; the reacting element: Ti; the kind of bond: one to the solid; the earlier steps' gas: HF)", "what_changes": "the number of earlier steps on that atom", "here": "2, (*O)TiF₃, bond to *O (a back bond)"}], "method": {"slab": "The slab was cut from the bulk crystal, with two sheets of tetrahedra. Its lowest layers are held at the bulk's places, and their cut bonds are capped with H. Its top was annealed with the learned potential PET-MAD-S 1.6, and r²SCAN+rVV10 then chose among several forms. For this record DFT relaxed all but the 40 held atoms of the slab's 115 (TiSi₃₁H₁₇O₆₃F₃), in a periodic cell of 12.86 by 12.86 Å at 99° (1.63 nm²) that is 25 Å high. The cell's sides and the held atoms' places were set beforehand, with our DFT code, another plane-wave PAW code.", "dft": "Plane-wave PAW DFT in VASP 6.6.1, with a cutoff of 500 eV, the Γ point alone, Gaussian smearing of 0.01 eV and a dipole correction. Each gas is one molecule in a box, at the same cutoff. The PAW datasets are VASP's F_GW_new, H_GW, O_GW_new, Si and Ti_sv_GW, whose projectors are applied in real space on slabs. Structures were converged on r²SCAN+rVV10's own forces, to 0.03 eV/Å unless a doubt says otherwise, by our optimiser, in which a learned potential only chooses the next point. A few later relaxations took BFGS steps instead. Each energy is then a single point from a fresh start, with its total moment held at a whole number. Where a closed shell on a slab had orbitals that polarise easily, or a narrow gap, a start with opposed moments was tried too, and a triplet if that won, if the gap was narrow or, in r²SCAN+rVV10, if one atom had filled and empty levels close together. A molecule with a small gap was tried at other total moments. Other methods began from r²SCAN+rVV10's moments, and on a slab kept an open shell's total. The lowest state is given, and that search can miss a lower one. The values in HSE06-D3(BJ), rev-vdW-DF2 and RPBE are such single points on r²SCAN+rVV10's structures, and not those methods' own minima or saddles. RPBE has no dispersion term, so can put a state that dispersion binds, as it does a large adsorbed molecule, far too high. Short launches in RPBE start each run, seed its spins, and print the charges of r²SCAN+rVV10's orbitals, which they then hold still. Their energies and forces, of which VASP can warn, aren't used. HSE06's exact exchange is on VASP's coarser grid (PRECFOCK = Fast), which by an estimate puts about 1% of such cases off by 0.02 to 0.05 eV, or over 10% of a small value.", "search": "Paths were searched with the potential PET-MAD (PET-MAD-S 1.6, learned from r²SCAN without spin), with D3(BJ) added. From 1 choice of reacting atoms it relaxed 179 poses with the bonds half made, tried to climb from 27 of them to saddles, and drove the bonds from 16 other starts, and found 14 paths, repeats included. 4 of the lowest paths were then tried in DFT. The record gives one that runs downhill from the gas if there is one, and otherwise the lowest, preferring those without side reactions. Each saddle has a negative curvature in DFT, and was followed down on both sides. A lower path, or another reaction altogether, may exist. Any barrier between the gas and the path's start wasn't searched for in DFT. Beside those counts, a second search from 40 new starts, with another learned potential, offered DFT two further paths. The lowest product was also sought by a second search, from new starts. Adsorbed forms were then sought again, by 236 relaxations on PET-MAD, this time also keeping those in which a proton passes to a base. DFT relaxed 1 of the new forms, which gave the adsorbed complex.", "clusters": "A value “on a cluster” is the slab's in HSE06-D3(BJ), plus the named method's less HSE06-D3(BJ)'s on H10F4O6Si3Ti, which is cut from each structure around the reacting atoms, with H on its 5 cut bonds. A gas is its own cluster. Those runs are PySCF's, all-electron and scalar-relativistic (X2C), with density fitting and no counterpoise correction. The functionals are in x2c-TZVPPall with added diffuse functions, and the VV10 and rVV10 terms are evaluated on densities that were converged without them. Whatever the cluster leaves out, such as most of a molecule's binding by dispersion, stays the hybrid's. As a test of the cut, the change from r²SCAN+rVV10 to HSE06-D3(BJ) in the reaction energy differs by 0.09 eV between cluster and slab, or 25% of that value. In six steps of deposition, ωB97M-V's values on a cluster lay a mean 0.07 eV (6%) from its values on the whole slab in our DFT code, mostly binding more, and 0.19 eV (25%) for one adsorption.", "zero_point_terms": "They are harmonic, from the vibrations of 17 atoms at and around the reacting bonds, with all the others held. DFT's are from central differences of 0.03 Å, which soften the turning of an X–H, so that a free H₂'s or HF's reads up to about 200i cm⁻¹. "}, "known_errors": ["Where 17 saddles from the same search were set against experiments, mostly for small molecules on silicon and metals, r²SCAN+rVV10's energy from the gas was off by 0.38 eV on average (70% of their mean size), and too low in 16. Against seven measured activation energies of eliminations from silanes, halodisilanes and germanes in the gas, r²SCAN+rVV10 with zero-point terms was off by 0.18 eV on average (8%), and missed our mark on the changes between like reactions (0.28 eV off, or about 100% of their mean size). On those molecules ωB97M-V (7%) and CCSD(T) (5%) met our marks. The highest step of one atom's removal didn't predict the measured activation energies of eight whole etches of Si and SiO₂, and missed our mark. Three of those, all by halogens or their atoms, had a stage for which no path to a stable product was found, and the other five were off by 0.8 eV on average (about 80%). These checks, and any counts of repeated searches, are from calculations in our DFT code, another code. The quickest 26 of 28 steps that were searched afresh in both codes had the same sort of outcome, though in one a search found only a part of the path. Their r²SCAN+rVV10 barriers and other energies differed by a mean 0.018 eV (under 2%), and by at most 0.05 eV but for two reaction energies (0.13 and 0.28 eV), whose searches probably found different products. The other 2 weren't compared.", "In a random 44 steps with a whole barrier, a harder search from another seed moved that by a mean 0.04 eV (3%), and lowered no highest saddle by over 0.05 eV, but in two it found only a barrier 0.3 or 0.5 eV (5 or 48%) higher. Of eight with a partial or stray path, it lowered one by 1.05 eV (75% of those barriers' mean). Of 11 with no barrier, it gave a saddle in one. ", "Energies are electronic ones, extrapolated to no smearing, with no zero-point, thermal or entropy terms and no spin–orbit coupling. They hold for this slab and coverage, and the slab's size wasn't varied for this case.", "A lower adsorbed form may still lie nearby. ", "A surface that earlier steps prepared may not be in its lowest form. "], "doubts": ["Some of these results are doubtful; see the notes after them."], "reacting_bonds": {"mechanism_searched": "The reacting Ti atom gains F, and the O atom from which it parts gains H. The proton goes by way of H₂O, which takes it and gives up one of its own.", "site_and_mechanism": "by a relay", "bonds_to_form": ["Ti81–F116", "O118–H117", "O78–H119"], "bonds_to_break": ["F116–H117", "O118–H119", "Ti81–O78"], "bonds_free_to_break_or_stay": ["Ti81–O105", "Ti81–O98"]}, "outcome": "Three saddles were found on the path. The step's largest rise is from the adsorbed complex to the products apart.", "values": [{"quantity": "barrier, for a later part of the step", "definition": "The energy of saddle 3 less that of the adsorbed complex. It's the path's largest rise from a minimum to a later saddle. The path itself starts 0.47 eV above the latter, and no barrier between those two was calculated. Each method takes its own largest such value, among the sound states that it calculated, so in HSE06-D3(BJ), RPBE and ωB97M-V on a cluster it's from the adsorbed complex to saddle 2.", "eV": {"r²SCAN+rVV10": 0.66, "HSE06-D3(BJ)": 0.78, "rev-vdW-DF2": 0.73, "RPBE": 1.24, "ωB97M-V on a cluster": 0.74}, "agreement": "The slab's 3 methods with dispersion span 0.12 eV, or 18% of r²SCAN+rVV10's value.", "zero_point_term_to_add_eV": {"r²SCAN+rVV10": -0.01}}, {"quantity": "saddle's energy from the gas, for a later part of the step", "definition": "The energy of saddle 3 less that of the reactants apart. It's negative where the saddle lies below the gas's level. Each method takes its own largest such value, among the sound states that it calculated, so in HSE06-D3(BJ), RPBE and ωB97M-V on a cluster it's from the reactants apart to saddle 2.", "eV": {"r²SCAN+rVV10": -0.85, "HSE06-D3(BJ)": -0.62, "rev-vdW-DF2": -0.67, "RPBE": 0.42, "ωB97M-V on a cluster": -0.58}, "agreement": "The slab's 3 methods with dispersion agree on the sign, and span 0.23 eV, or 27% of r²SCAN+rVV10's value. RPBE, without dispersion, has the opposite sign to r²SCAN+rVV10.", "zero_point_term_to_add_eV": {"r²SCAN+rVV10": 0.17}}, {"quantity": "reverse barrier, for a part of the step", "definition": "The energy of saddle 3 less that of the path's end. It's the largest such rise on the way back from the path's end. Each method takes its own largest such value, among the sound states that it calculated, so in HSE06-D3(BJ), RPBE and ωB97M-V on a cluster it's from the path's end to saddle 2.", "eV": {"r²SCAN+rVV10": 0.65, "HSE06-D3(BJ)": 0.81, "rev-vdW-DF2": 0.78, "RPBE": 1.63, "ωB97M-V on a cluster": 0.78}, "agreement": "The slab's 3 methods with dispersion span 0.16 eV, or 25% of r²SCAN+rVV10's value.", "zero_point_term_to_add_eV": {"r²SCAN+rVV10": -0.02}}, {"quantity": "largest rise", "definition": "Each method's own largest rise from one state to a later one, between the reactants and the products, among the states that it calculated. In r²SCAN+rVV10 it's from the adsorbed complex to the products apart.", "eV": {"r²SCAN+rVV10": 1.87, "HSE06-D3(BJ)": 1.79, "rev-vdW-DF2": 1.6, "RPBE": 1.24, "ωB97M-V on a cluster": 1.81}, "agreement": "The slab's 3 methods with dispersion span 0.27 eV, or 14% of r²SCAN+rVV10's value.", "zero_point_term_to_add_eV": {"r²SCAN+rVV10": -0.13}}, {"quantity": "adsorption energy", "definition": "The energy of the adsorbed complex less that of the reactants apart. It's negative where the gas binds, before it reacts. Only places near the reacting sites were searched.", "eV": {"r²SCAN+rVV10": -1.51, "HSE06-D3(BJ)": -1.4, "rev-vdW-DF2": -1.4, "RPBE": -0.82, "ωB97M-V on a cluster": -1.32}, "agreement": "The slab's 3 methods with dispersion agree on the sign, and span 0.11 eV, or 7% of r²SCAN+rVV10's value. RPBE, without dispersion, has the same sign as r²SCAN+rVV10.", "zero_point_term_to_add_eV": {"r²SCAN+rVV10": 0.18}}, {"quantity": "reaction energy", "definition": "The energy of the products apart less that of the reactants apart. It's negative where the step releases energy. The surface after was relaxed from this path's end, and may not be in its lowest form.", "eV": {"r²SCAN+rVV10": 0.36, "HSE06-D3(BJ)": 0.36, "rev-vdW-DF2": 0.16, "RPBE": -0.54, "ωB97M-V on a cluster": 0.45}, "agreement": "The slab's 3 methods with dispersion agree on the sign, and span 0.20 eV, or 56% of r²SCAN+rVV10's value. RPBE, without dispersion, has the opposite sign to r²SCAN+rVV10.", "zero_point_term_to_add_eV": {"r²SCAN+rVV10": 0.05}}, {"quantity": "reaction energy to the lowest product found", "definition": "The same equation's energy, to the lowest product found, which another step's search on this surface had reached, and DFT relaxed again here. No path to that product was calculated. This case's series take this value. Its route or site: by a relay. In it O78 is bonded to H119 and Si54; O98 is bonded to H102 and Si74; O105 is bonded to H108 and Si82; H119 is bonded to O78.", "eV": {"r²SCAN+rVV10": 0.22, "HSE06-D3(BJ)": 0.22, "rev-vdW-DF2": 0.04, "RPBE": -0.6}, "agreement": "The slab's 3 methods with dispersion agree on the sign, and span 0.18 eV, or 82% of r²SCAN+rVV10's value. RPBE, without dispersion, has the opposite sign to r²SCAN+rVV10."}, {"quantity": "reaction energy before anything leaves", "definition": "The energy of the path's end less that of the reactants apart.", "eV": {"r²SCAN+rVV10": -1.51, "HSE06-D3(BJ)": -1.43, "rev-vdW-DF2": -1.44, "RPBE": -1.21, "ωB97M-V on a cluster": -1.36}, "agreement": "The slab's 3 methods with dispersion agree on the sign, and span 0.08 eV, or 5% of r²SCAN+rVV10's value. RPBE, without dispersion, has the same sign as r²SCAN+rVV10.", "zero_point_term_to_add_eV": {"r²SCAN+rVV10": 0.18}}, {"quantity": "desorption energy of what leaves", "definition": "The energy of the products apart less that of the path's end. It includes the surface's relaxation afterwards, and no barrier to it was searched for.", "eV": {"r²SCAN+rVV10": 1.87, "HSE06-D3(BJ)": 1.79, "rev-vdW-DF2": 1.6, "RPBE": 0.67, "ωB97M-V on a cluster": 1.81}, "agreement": "The slab's 3 methods with dispersion agree on the sign, and span 0.27 eV, or 14% of r²SCAN+rVV10's value. RPBE, without dispersion, has the same sign as r²SCAN+rVV10.", "zero_point_term_to_add_eV": {"r²SCAN+rVV10": -0.14}}], "notes": ["Where two minima follow each other on the path, the saddle between them wasn't located. They can differ in conformation or in bonding."], "states": {"about": "All of these are r²SCAN+rVV10's, unless a key names another method. An atom's number is its place in the cell, and a bonded neighbour is any atom within about 1.3 times the sum of the covalent radii, which at a saddle can be a mere contact. Energies count from the surface before the step, with any arriving gas far away. An imaginary wavenumber is from DFT's curvature along a direction that the optimiser's model gave, so its size is roughly a lower limit. Stiff vibrations are the harmonic ones above 1300 cm⁻¹, of the atoms around the reacting bonds alone. A slab's gap and edges are those of the whole thin slab at its k-points, surface states and underside included, so they aren't the material's own. Where a molecule has no bound empty level, its LUMO is a state of its box. The dipole is the whole cell's, and is positive where its positive end is on top. Bader's charges are from VASP's smooth valence density, in basins that critic2 found, and in tests lay up to 0.23 e from those of our DFT code (about 6% of Si's, and 10% of H's). ", "in_order": [{"state": "the surface before the step", "is": "a minimum", "lengths_Å": {"Ti81–O78": 1.86, "Ti81–O105": 2.34, "Ti81–O98": 2.27}, "stiff_vibrations_per_cm": [3776, 3779], "bonded_neighbours_Å": {"O78": "Si54 1.61, Ti81 1.86", "Ti81": "F112 1.77, F114 1.78, F111 1.80, O78 1.86, O98 2.27, O105 2.34", "O98": "H102 0.96, Si74 1.66, Ti81 2.27", "O105": "H108 0.96, Si82 1.66, Ti81 2.34"}, "bader_charges_e": {"O78": -1.4, "Ti81": 2.42, "O98": -1.47, "O105": -1.52}, "gap_eV": {"r²SCAN+rVV10": 4.39, "HSE06-D3(BJ)": 5.86}, "band_edges_from_the_vacuum_eV": {"r²SCAN+rVV10": {"highest_filled": -8.22, "lowest_empty": -3.83}, "HSE06-D3(BJ)": {"highest_filled": -9.14, "lowest_empty": -3.28}}, "dipole_e_Å": -0.21, "angles_deg": {"Ti81–O78–Si54": 138}}, {"state": "the first arriving gas", "is": "a molecule of HF", "lengths_Å": {"F116–H117": 0.92}, "stiff_vibrations_per_cm": [4055], "bonded_neighbours_Å": {"F116": "H117 0.92", "H117": "F116 0.92"}, "bader_charges_e": {"F116": -0.77, "H117": 0.77}, "homo_lumo_gap_eV": {"r²SCAN+rVV10": 9.72, "HSE06-D3(BJ)": 10.73}}, {"state": "the second arriving gas", "is": "a molecule of H₂O", "lengths_Å": {"O118–H119": 0.96}, "stiff_vibrations_per_cm": [1629, 3778, 3882], "bonded_neighbours_Å": {"O118": "H119 0.96, H120 0.96", "H119": "O118 0.96"}, "bader_charges_e": {"O118": -1.25, "H119": 0.62}, "homo_lumo_gap_eV": {"r²SCAN+rVV10": 7.19, "HSE06-D3(BJ)": 7.95}}, {"state": "the adsorbed complex", "is": "a minimum off the path, the lowest that was found with the gas whole, which may lie at another site", "energy_eV": -1.51, "lengths_Å": {"O118–H117": 1.33, "F116–H117": 1.05, "O118–H119": 0.98, "H119–F114": 1.74, "F116–H104": 1.75}, "stiff_vibrations_per_cm": [1413, 1655, 1944, 3427, 3563, 3769, 3800], "bonded_neighbours_Å": {"H104": "O100 0.98", "F114": "Ti81 1.80", "F116": "H117 1.05", "H117": "F116 1.05", "O118": "H119 0.98, H120 0.98", "H119": "O118 0.98"}, "bader_charges_e": {"H104": 0.72, "F114": -0.66, "F116": -0.8, "H117": 0.72, "O118": -1.33, "H119": 0.7, "sum over the atoms from the gas": -0.01}, "gap_eV": {"r²SCAN+rVV10": 4.2, "HSE06-D3(BJ)": 5.67}, "dipole_e_Å": -0.24}, {"state": "the path's start", "is": "a minimum", "energy_eV": -1.04, "lengths_Å": {"Ti81–F116": 3.5, "O118–H117": 1.43, "O78–H119": 3.56, "F116–H117": 1.0, "O118–H119": 0.98, "Ti81–O78": 1.84, "Ti81–O105": 3.52, "Ti81–O98": 2.23}}, {"state": "saddle 1", "is": "a saddle", "energy_eV": -1.04, "lengths_Å": {"Ti81–F116": 3.27, "O118–H117": 1.41, "O78–H119": 3.61, "F116–H117": 1.01, "O118–H119": 0.98, "Ti81–O78": 1.84, "Ti81–O105": 3.53, "Ti81–O98": 2.24}, "angles_deg": {"H117–F116–Ti81": 91, "O78–Ti81–F116": 85, "O105–Ti81–F116": 45, "O98–Ti81–F116": 114, "F116–H117–O118": 176, "H119–O118–H117": 110, "O118–H119–O78": 118, "Ti81–O78–H119": 75}, "stiff_vibrations_per_cm": [1661, 2466, 3439, 3531, 3650, 3757], "bonded_neighbours_Å": {"O78": "Si54 1.63, Ti81 1.84", "Ti81": "F114 1.76, F111 1.76, F112 1.79, O78 1.84, O98 2.24", "O98": "H102 0.97, Si74 1.66, Ti81 2.24", "O105": "H108 0.98, Si82 1.62", "F116": "H117 1.01", "H117": "F116 1.01", "O118": "H120 0.97, H119 0.98", "H119": "O118 0.98"}, "bader_charges_e": {"O78": -1.4, "Ti81": 2.41, "O98": -1.46, "O105": -1.51, "F116": -0.82, "H117": 0.76, "O118": -1.32, "H119": 0.69}, "gap_eV": {"r²SCAN+rVV10": 4.46, "HSE06-D3(BJ)": 5.94}, "dipole_e_Å": -0.71}, {"state": "intermediate 1", "is": "a minimum", "energy_eV": -1.5, "lengths_Å": {"Ti81–F116": 2.02, "O118–H117": 1.04, "O78–H119": 3.31, "F116–H117": 1.42, "O118–H119": 1.03, "Ti81–O78": 1.89, "Ti81–O105": 3.79, "Ti81–O98": 2.31}, "stiff_vibrations_per_cm": [1590, 1765, 2451, 2681, 3438, 3515, 3756], "bonded_neighbours_Å": {"O78": "Si54 1.61, Ti81 1.89", "Ti81": "F114 1.78, F111 1.80, F112 1.83, F116 2.02, O78 1.89, O98 2.31", "O98": "H102 0.97, Si74 1.65, Ti81 2.31", "O105": "H108 0.98, Si82 1.62", "F116": "Ti81 2.02", "H117": "O118 1.04", "O118": "H120 0.98, H119 1.03, H117 1.04", "H119": "O118 1.03"}, "bader_charges_e": {"O78": -1.43, "Ti81": 2.45, "O98": -1.47, "O105": -1.5, "F116": -0.77, "H117": 0.74, "O118": -1.36, "H119": 0.71}, "gap_eV": {"r²SCAN+rVV10": 4.57, "HSE06-D3(BJ)": 6.04}, "dipole_e_Å": -0.45}, {"state": "intermediate 2", "is": "a minimum", "energy_eV": -1.44, "lengths_Å": {"Ti81–F116": 1.99, "O118–H117": 1.04, "O78–H119": 2.94, "F116–H117": 1.42, "O118–H119": 1.04, "Ti81–O78": 1.92, "Ti81–O105": 3.94, "Ti81–O98": 2.24}}, {"state": "saddle 2", "is": "a saddle", "energy_eV": -0.95, "lengths_Å": {"Ti81–F116": 1.93, "O118–H117": 0.99, "O78–H119": 1.45, "F116–H117": 1.65, "O118–H119": 1.09, "Ti81–O78": 2.06, "Ti81–O105": 4.03, "Ti81–O98": 2.19}, "angles_deg": {"H117–F116–Ti81": 100, "O78–Ti81–F116": 85, "O105–Ti81–F116": 32, "O98–Ti81–F116": 89, "F116–H117–O118": 142, "H119–O118–H117": 99, "O118–H119–O78": 161, "Ti81–O78–H119": 94}, "stiff_vibrations_per_cm": [1304, 1674, 1741, 1927, 3181, 3280, 3476, 3741], "bonded_neighbours_Å": {"O78": "Si54 1.64, Ti81 2.06", "Ti81": "F111 1.78, F114 1.79, F112 1.80, F116 1.93, O78 2.06, O98 2.19", "O98": "H102 0.97, Si74 1.67, Ti81 2.19", "O105": "H108 0.98, Si82 1.61", "F116": "Ti81 1.93", "H117": "O118 0.99", "O118": "H117 0.99, H120 1.00, H119 1.09", "H119": "O118 1.09"}, "bader_charges_e": {"O78": -1.47, "Ti81": 2.46, "O98": -1.45, "O105": -1.49, "F116": -0.74, "H117": 0.7, "O118": -1.3, "H119": 0.68}, "gap_eV": {"r²SCAN+rVV10": 3.71, "HSE06-D3(BJ)": 5.18}, "dipole_e_Å": -0.22}, {"state": "intermediate 3", "is": "a minimum", "energy_eV": -1.27, "lengths_Å": {"Ti81–F116": 1.85, "O118–H117": 0.96, "O78–H119": 0.99, "F116–H117": 2.47, "O118–H119": 1.78, "Ti81–O78": 2.46, "Ti81–O105": 4.16, "Ti81–O98": 2.17}}, {"state": "intermediate 4", "is": "a minimum", "energy_eV": -1.48, "lengths_Å": {"Ti81–F116": 1.84, "O118–H117": 0.97, "O78–H119": 0.98, "F116–H117": 5.11, "O118–H119": 3.59, "Ti81–O78": 2.47, "Ti81–O105": 4.09, "Ti81–O98": 2.18}}, {"state": "saddle 3", "is": "a saddle", "energy_eV": -0.85, "lengths_Å": {"Ti81–F116": 1.81, "O118–H117": 0.96, "O78–H119": 0.98, "F116–H117": 3.21, "O118–H119": 2.46, "Ti81–O78": 2.41, "Ti81–O105": 4.1, "Ti81–O98": 2.81}, "angles_deg": {"H117–F116–Ti81": 74, "O78–Ti81–F116": 87, "O105–Ti81–F116": 25, "O98–Ti81–F116": 66, "F116–H117–O118": 48, "H119–O118–H117": 151, "O118–H119–O78": 94, "Ti81–O78–H119": 101}, "stiff_vibrations_per_cm": [1630, 3428, 3486, 3647, 3821, 3833], "bonded_neighbours_Å": {"O78": "H119 0.98, Si54 1.67, Ti81 2.41", "Ti81": "F111 1.75, F112 1.78, F114 1.80, F116 1.81, O78 2.41", "O98": "H102 0.96, Si74 1.64", "O105": "H108 0.98, Si82 1.61", "F116": "Ti81 1.81", "H117": "O118 0.96", "O118": "H117 0.96, H120 0.97", "H119": "O78 0.98"}, "bader_charges_e": {"O78": -1.51, "Ti81": 2.45, "O98": -1.5, "O105": -1.5, "F116": -0.67, "H117": 0.65, "O118": -1.28, "H119": 0.71}, "gap_eV": {"r²SCAN+rVV10": 3.69, "HSE06-D3(BJ)": 5.16}, "dipole_e_Å": -0.14}, {"state": "intermediate 5", "is": "a minimum", "energy_eV": -1.35, "lengths_Å": {"Ti81–F116": 1.81, "O118–H117": 0.98, "O78–H119": 0.97, "F116–H117": 3.48, "O118–H119": 3.34, "Ti81–O78": 3.32, "Ti81–O105": 4.24, "Ti81–O98": 4.35}, "other_bonds_since_the_reactants": "Ti81–O118 formed"}, {"state": "the path's end", "is": "a minimum", "energy_eV": -1.51, "lengths_Å": {"Ti81–F116": 1.75, "O118–H117": 0.97, "O78–H119": 0.98, "F116–H117": 2.78, "O118–H119": 2.97, "Ti81–O78": 4.04, "Ti81–O105": 5.1, "Ti81–O98": 4.04}, "stiff_vibrations_per_cm": [1658, 3098, 3494, 3739, 3742, 3765], "bonded_neighbours_Å": {"O78": "H119 0.98, Si54 1.64", "Ti81": "F116 1.75, F111 1.76, F114 1.80, F112 1.81, O118 2.12", "O98": "H102 0.97, Si74 1.62", "O105": "H108 0.97, Si82 1.63", "F116": "Ti81 1.75", "H117": "O118 0.97", "O118": "H117 0.97, H120 1.00, Ti81 2.12", "H119": "O78 0.98"}, "bader_charges_e": {"O78": -1.52, "Ti81": 2.44, "O98": -1.47, "O105": -1.48, "F116": -0.59, "H117": 0.67, "O118": -1.34, "H119": 0.72}, "gap_eV": {"r²SCAN+rVV10": 3.92, "HSE06-D3(BJ)": 5.35}, "dipole_e_Å": -0.14, "other_bonds_since_the_reactants": "Ti81–O118 formed"}, {"state": "the surface after the step", "is": "a minimum", "lengths_Å": {"O78–H119": 0.97}, "stiff_vibrations_per_cm": [3681, 3727, 3765], "bonded_neighbours_Å": {"O78": "H119 0.97, Si54 1.62", "O98": "H102 0.96, Si74 1.62", "O105": "H108 0.97, Si82 1.63", "H119": "O78 0.97"}, "bader_charges_e": {"O78": -1.51, "O98": -1.5, "O105": -1.48, "H119": 0.71}, "gap_eV": {"r²SCAN+rVV10": 6.44, "HSE06-D3(BJ)": 7.46}, "band_edges_from_the_vacuum_eV": {"r²SCAN+rVV10": {"highest_filled": -7.98, "lowest_empty": -1.54}, "HSE06-D3(BJ)": {"highest_filled": -8.91, "lowest_empty": -1.45}}, "dipole_e_Å": 0.03}, {"state": "the first leaving gas", "is": "a molecule of H₂O", "lengths_Å": {"O118–H117": 0.96}, "stiff_vibrations_per_cm": [1636, 3787, 3890], "bonded_neighbours_Å": {"H117": "O118 0.96", "O118": "H120 0.96, H117 0.96"}, "bader_charges_e": {"H117": 0.62, "O118": -1.25}, "homo_lumo_gap_eV": {"r²SCAN+rVV10": 7.19, "HSE06-D3(BJ)": 7.96}}, {"state": "the second leaving gas", "is": "a molecule of TiF₄", "lengths_Å": {"Ti81–F116": 1.75}, "bonded_neighbours_Å": {"Ti81": "F111 1.75, F116 1.75, F112 1.75, F114 1.75", "F116": "Ti81 1.75"}, "bader_charges_e": {"Ti81": 2.4, "F116": -0.6}, "homo_lumo_gap_eV": {"r²SCAN+rVV10": 6.95, "HSE06-D3(BJ)": 8.63}}]}, "structures": {"about": "Positions in Å of the reacting groups and the atoms that hold them, with the vacuum along +z. The minima and saddles are r²SCAN+rVV10's. The slab is periodic in its plane, so two bonded atoms may be printed a cell apart.", "the path's start": "Si54 4.44 0.38 11.29; Si74 3.13 -2.12 12.18; O78 5.35 0.17 12.62; Ti81 5.43 -0.69 14.24; Si82 3.39 2.78 12.72; O98 3.42 -1.49 13.69; H102 2.76 -0.91 14.10; O105 3.15 1.98 14.10; H108 3.84 2.12 14.79; F111 4.43 -0.19 15.60; F112 5.86 -2.43 14.17; F114 6.99 -0.16 14.86; F116 5.23 2.52 15.63; H117 6.20 2.55 15.40; O118 7.60 2.57 15.13; H119 7.87 1.90 14.46; H120 7.98 3.42 14.85", "saddle 1": "Si54 4.44 0.38 11.29; Si74 3.13 -2.12 12.18; O78 5.35 0.18 12.63; Ti81 5.42 -0.68 14.26; Si82 3.39 2.78 12.72; O98 3.41 -1.50 13.69; H102 2.74 -0.94 14.11; O105 3.12 1.99 14.10; H108 3.84 2.08 14.77; F111 4.40 -0.25 15.63; F112 5.86 -2.41 14.16; F114 6.98 -0.15 14.88; F116 5.30 2.34 15.53; H117 6.29 2.46 15.35; O118 7.68 2.55 15.13; H119 7.95 1.90 14.46; H120 8.02 3.41 14.85", "saddle 2": "Si54 4.55 0.40 11.36; Si74 3.16 -2.10 12.25; O78 5.45 0.25 12.72; Ti81 5.46 -0.88 14.45; Si82 3.35 2.86 12.71; O98 3.45 -1.45 13.77; H102 3.09 -1.93 14.52; O105 2.92 2.24 14.13; H108 3.48 1.58 14.60; F111 4.88 -1.79 15.87; F112 6.08 -2.39 13.68; F114 7.08 -0.31 14.95; F116 4.69 0.68 15.27; H117 5.83 1.80 14.87; O118 6.33 2.15 14.08; H119 6.10 1.38 13.36; H120 5.82 2.94 13.76", "saddle 3": "Si54 4.56 0.40 11.34; Si74 3.22 -2.14 12.39; O78 5.62 0.42 12.62; Ti81 5.82 -0.50 14.85; Si82 3.31 2.79 12.72; O98 3.37 -1.47 13.87; H102 2.85 -1.82 14.60; O105 2.81 2.19 14.14; H108 3.35 1.53 14.61; F111 5.67 -1.32 16.38; F112 5.99 -2.02 13.94; F114 7.58 -0.18 15.06; F116 4.40 0.53 15.29; H117 6.93 2.49 15.34; O118 6.48 2.05 14.62; H119 6.51 0.80 12.50; H120 5.86 2.70 14.25", "the path's end": "Si54 4.54 0.41 11.28; Si74 3.27 -2.14 12.38; O78 5.62 0.59 12.50; Ti81 6.80 -1.18 15.94; Si82 3.34 2.69 12.74; O98 3.33 -1.55 13.88; H102 4.11 -1.80 14.39; O105 3.20 1.99 14.20; H108 2.32 1.62 14.38; F111 7.87 -2.43 16.55; F112 5.89 -2.33 14.88; F114 8.12 -0.21 15.21; F116 6.09 -0.67 17.46; H117 4.77 0.77 15.47; O118 5.52 0.28 15.09; H119 6.56 0.79 12.36; H120 5.46 0.41 14.10"}, "notes_on_the_results": {"doubts": ["The path's start lies 0.47 eV above the adsorbed complex. No path up to it was converged, so a higher saddle may lie there.", "By the path's start F112 and F114 have already moved by over 1 Å, with Ti81–O105 parted. No saddle was located for that, and one may lie higher."]}, "run_times": ["search for the lowest product with the learned potential PET-MAD and D3(BJ), 5 runs (113 to 120 atoms): 308 to 870 s each on 16 vCPUs (AMD EPYC).", "relaxations with the learned potential PET-MAD and D3(BJ) (115 atoms): 447 s on 8 vCPUs (AMD EPYC).", "search for the step's paths with the learned potential PET-MAD and D3(BJ) (120 atoms): 8,464 s on 16 vCPUs (AMD EPYC).", "starts for a second search with the learned potential PET-MAD and D3(BJ) (120 atoms): 476 s on 8 vCPUs (AMD EPYC).", "searches for saddles and their ends with a learned potential, and not DFT (120 atoms): 385 s on one shared H100.", "single points on a second search's paths with the learned potential PET-MAD and D3(BJ) (120 atoms): 432 s on 4 vCPUs (AMD EPYC).", "first guesses at the step's saddles with the learned potential PET-MAD and D3(BJ) (117 atoms): 299 s on 16 vCPUs (AMD EPYC).", "relaxations with a learned potential, and not DFT (112 atoms): 26 s on one shared H100.", "checks of the proposed structures with the learned potential PET-MAD and D3(BJ) (117 atoms): 47 s on 8 vCPUs (AMD EPYC).", "search for adsorbed complexes with the learned potential PET-MAD and D3(BJ), 2 runs (120 atoms): 937 to 1,108 s each on 16 vCPUs (AMD EPYC).", "single points of a molecule or a capped cluster in HSE06-D3(BJ), ωB97M-V, r²SCAN+rVV10, in a triple-zeta basis, in PySCF, 7 runs (19 to 24 atoms): 212 to 309 s each on 16 vCPUs (AMD EPYC, Intel Xeon).", "single points of a molecule or a capped cluster in HSE06-D3(BJ), ωB97M-V, r²SCAN+rVV10, in a triple-zeta basis, in PySCF, 5 runs (2 to 16 atoms): 10 to 116 s each on 8 vCPUs (AMD EPYC)."]}